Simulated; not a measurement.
{"formula": "Y2AuC", "space_group": "P6_3/mmc", "property": "electric field gradients and quadrupole couplings", "method": {"name": "r²SCAN", "program": "dft", "known_error": "These runs use's own PAW data, which differ from the ground state's."}, "notes": ["The gradients are for atoms at rest. Vzz is the tensor's principal value of largest size. A coupling is the size of eQVzz/h, for the isotope's tabulated quadrupole moment Q (Stone, IAEA, INDC(NDS)-0833, 2021).", "Spin–orbit coupling is left out, which can move the gradients at and beside Au. In our tests it moved some heavy elements' by next to nothing, and Bi's in Bi₂Se₃ by over half."], "caution": "Some of these results are doubtful; see the notes after them.", "values": {"sites": {"Y": {"Vzz_1e21_V_per_m2": 2.29, "asymmetry": 0.0}, "Au": {"Vzz_1e21_V_per_m2": 15.9, "asymmetry": 0.0, "Vzz_axis": "along c", "isotope": "197Au", "quadrupole_coupling_size_MHz": 210, "highest_NQR_line_MHz": 105}, "C": {"Vzz_1e21_V_per_m2": 0.58, "asymmetry": 0.0}}}, "structure": {"cell": {"a": 3.704, "c": 13.837}, "sites": [["Y", "4f", "1/3", "2/3", 0.596], ["Au", "2c", "1/3", "2/3", 0.25], ["C", "2a", 0, 0, 0]], "relaxed_in": "r²SCAN", "starting_structure": "a calculated one from the Open Quantum Materials Database"}, "ground_state": {"method": "r²SCAN", "program": "dft", "energy_above_hull_meV_per_atom": 82, "magnetic_order": "none"}, "notes_on_the_results": {"notes": ["By Löwdin's projections in the DFT code, Au's d orbitals hold 9.67 electrons, and dxy + dx²−y² − (dxz + dyz)/2 − dz² is +0.04, with z along the axis of Vzz. These counts move charge from anions to cations, so they compare only between sites with like neighbours, and to about 0.03 electron. A positive imbalance makes Vzz more positive, but uneven p orbitals, which aren't counted, often outweigh it.", "The gradient at Au is less sure than the known error says. Those of linear gold(I) were 11 to 38% too small, and those of square-planar gold(III) up to 1.9 mm/s off, most of all where the measured one is near zero.", "At Y and C, a coarser mesh of k-points may change the gradient by up to a quarter, or by 0.04 × 10²¹ V/m² where it is small."]}, "run_times": {"this_property": ["r²SCAN single point with electric field gradients (8 atoms, 2,904 k-points): 53 s on 4 vCPUs (Intel Xeon).", "r²SCAN single point with electric field gradients on a coarser k-mesh as a check (8 atoms, 1,445 k-points): 31 s on 4 vCPUs (Intel Xeon).", "r²SCAN single point (8 atoms, 676 k-points): 25 s on 4 vCPUs (Intel Xeon).", "Together these used 7.3 vCPU-minutes."]}}